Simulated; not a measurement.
{"formula": "GaAs", "crystal": "GaAs", "space_group": "F-43m", "property": "how much a point defect lowers the lattice thermal conductivity", "of": {"defect": "Pd on Ga's site", "site": "4a (0, 0, 0)", "charge": -1, "unpaired_electrons": 0, "guest's_distance_from_that_site_in_r²SCAN_Å": 0.0, "masses_amu": {"Pd": 106.4, "Ga": 69.7}, "1e20_per_cm3_as_percent_of_the_atoms": 0.23}, "series": ["Defects on Ga's site in GaAs, at a charge of −1, as scatterers of heat", "Pd on Ga's site in GaAs, at each charge, as a scatterer of heat", "Pd on Ga's site in different crystals, at a charge of −1, as a scatterer of heat"], "method": {"programs": "VASP 6.6.1 for the forces, phono3py 4.13 for three-phonon scattering and the Boltzmann equation, FourPhonon 1.3 for four-phonon scattering, and our own scripts for the sum over the three lowest branches, isotope scattering (by Tamura's formula), relaxations, force constants and T-matrix", "steps": ["The defect's spin and starting structure were taken from a separate search of ours in VASP, among several structures.", "It was relaxed in r²SCAN in supercells of 64 and 216 sites, and from r²SCAN's structure in HSE06 and in PBEsol in 64, each at that method's own lattice constants, in a uniform background charge. Since one k-point can distort a defect in the small supercell, r²SCAN relaxed it there with 4 symmetric ones, and the force that one alone then leaves was taken out of the other two methods' relaxations. Its distances and stretching constants are given for the large supercell in r²SCAN, and for the small one in the other two.", "In each of those, force constants were calculated for the guest and its first neighbours, and for any far-moved or spin-bearing atoms and their neighbours, by moves of ±0.02 Å, with symmetry used for equivalent atoms. In r²SCAN's small supercell that was done for the nearest 17 atoms, out to about the second neighbours, and every method takes the outer ones' part from there. HSE06 and PBEsol take the change from the small supercell to the large one from r²SCAN. Further out, to about 11 Å, the change in the force constants comes from the defect's strain and the pure crystal's third-order constants.", "Each phonon's rate of scattering is the T-matrix's, which holds to all orders for one defect in an endless crystal (after Mingo and others, 2010). It's averaged over the defect's orientations, multiplied by the concentration, and added to the phonon's other rates. A rate that is given for a frequency is a weighted mean over the phonons within about 12% of it, each scaled to it as the fourth power (or within about 20% and as the square, for the pure crystal's). So near a sharp resonance it can be far from the rate at that very frequency. Mass and bonds interfere, so their separate parts don't add up to the whole. A resonance here is a frequency at which one scattering channel's phase shift rises through an odd multiple of π/2, where that channel scatters as strongly as it can. It may be sharp or very broad, and is counted only if the shift goes on by at least 0.1π before it falls back. The shifts are found with the crystal's spectrum smoothed over about 0.2% of its highest frequency, so a resonance that needs a sharper feature of that spectrum, such as a flat band's edge, isn't counted. In 200 tests on coarser grids of frequencies and wavevectors, 96% gave the same result within 3%. In the others the lowest resonance moved by up to 60%, or was found on only one grid.", "The pure crystal was relaxed in each method, at 0 K and with no thermal expansion. HSE06's was relaxed in r²SCAN with the hybrid's change in the forces and stress added, as found in a supercell of 64 atoms.", "Its harmonic force constants come from moving each atom by ±0.02 Å, in r²SCAN in a supercell of 216 atoms. HSE06's and PBEsol's are those, plus the method's own difference from r²SCAN in 64 atoms. Each supercell has one k-point, away from Γ, and a cutoff of 420 eV. The host's Ga has its d shell in the PAW core. The dipoles' long-range part has VASP's Born charges in PBEsol, and the electronic permittivity in r²SCAN from our DFT code. It's multiplied by 1.01 in HSE06 and 0.88 in PBEsol, as fitted to their distant force constants.", "Its third- and fourth-order constants were fitted to the forces in small, randomly shaken supercells, in r²SCAN and in PBEsol. HSE06 has no fit of its own. It takes r²SCAN's, with the third order multiplied by 1.03, the ratio of the two methods' cubic forces in one shaken supercell.", "The conductivity is the lattice's alone, with three-phonon, four-phonon and natural isotope scattering, and is a mean over directions unless one is named. Relaxation times were summed over a mesh of 29,791 wavevectors, except in the three lowest branches, which our own script summed over 6,000 distinct ones that crowd towards Γ. There the three- and four-phonon rates are interpolated, with the three-phonon ones near Γ calculated on meshes two and four times as fine. For longer waves than were calculated, both are taken to fall as the square of the frequency. What the full solution of the Boltzmann equation adds to the relaxation times' result was taken from a mesh of 9,261 wavevectors, and the tunnelling between branches was added."], "known_error": "This method missed our pass mark against measurements at 300 K. For 11 impurities that give few free carriers, r²SCAN's added thermal resistivity is typically off by a factor of 1.6, either way, where the mark was 1.5. The worst three are off by 2.5 to 3, and the conductivity itself typically by 22%. Of 21 pairs of their samples that differ clearly, 15 are in the right order. A twelfth impurity gave no result. It's much worse for dopants that give free carriers. For five in Si, 3C-SiC and GaN, the measured added resistivity is typically four times r²SCAN's, and can be far more, probably because the carriers' own scattering is left out. So these values aren't those of a crystal with that many free carriers. The change in the force constants is cut off beyond the nearest atoms, in every method alike. Against r²SCAN's own forces for a frozen sound wave, on ten dopants, that put the bonds' part of the scattering off by about 10% in the middle of the acoustic band, and by a typical factor of 1.5 (2.7 at worst) at the lowest frequencies tested, either way. Against published calculations of 12 defects, r²SCAN's added resistivity is within 40% for nine. For three shallow dopants it's about two to four times smaller than theirs, which we haven't explained."}, "results": {"r²SCAN": {"mean_conductivity_at_300_K_without_free_carriers_W_per_m_K": {"pure": 43.2, "1e17 per cm³": 43.0, "1e18 per cm³": 42.1, "1e19 per cm³": 36.4, "1e20 per cm³": 20.8, "1e21 per cm³": 8.31}, "defects_per_cm3_that_lower_it_by": {"a tenth": 5.5e+18, "half": 9e+19}, "with_1e20_defects_per_cm3": {"fall_at_300_K_percent": 52, "added_thermal_resistivity_at_300_K_m_K_per_kW": 25, "conductivity_at_300_K_with_part_of_the_scattering_W_per_m_K": {"the change of mass alone": 38.5, "the change of the bonds alone": 21.4}, "other_conductivities_W_per_m_K": {"at 200 K": {"pure": 70.5, "with_defects": 27.9}, "at 400 K": {"pure": 30.7, "with_defects": 16.8}, "at 600 K": {"pure": 19.0, "with_defects": 12.1}, "with boundaries that limit free paths to 20 nm, at 300 K": {"pure": 7.19, "with_defects": 5.36}, "with boundaries that limit free paths to 100 nm, at 300 K": {"pure": 16.6, "with_defects": 9.72}, "with boundaries that limit free paths to 1000 nm, at 300 K": {"pure": 31.2, "with_defects": 14.4}}, "below_which_half_of_the_heat_is_carried_by_relaxation_times_at_300_K": {"frequency_THz": {"pure": 1.8}, "free_path_nm": {"pure": 190}}, "mean_scattering_rates_of_phonons_at_300_K_per_ns": {"0.5 THz": {"by_the_defects": 0.12, "by_their_mass_alone": 0.0032, "by_their_bonds_alone": 0.11, "in_the_pure_crystal": 2.2}, "1 THz": {"by_the_defects": 110, "by_their_mass_alone": 0.068, "by_their_bonds_alone": 19, "in_the_pure_crystal": 4.8}, "1.5 THz": {"by_the_defects": 34, "by_their_mass_alone": 0.68, "by_their_bonds_alone": 35, "in_the_pure_crystal": 9.0}, "2 THz": {"by_the_defects": 75, "by_their_mass_alone": 7.0, "by_their_bonds_alone": 75, "in_the_pure_crystal": 30}, "3 THz": {"by_the_defects": 55, "by_their_mass_alone": 6.9, "by_their_bonds_alone": 54, "in_the_pure_crystal": 49}, "4 THz": {"by_the_defects": 15, "by_their_mass_alone": 1.4, "by_their_bonds_alone": 11, "in_the_pure_crystal": 85}}}, "lowest_resonance": {"frequency_THz": 0.99}, "the_guest's_neighbours": [{"to": "4 As", "distance_Å": 2.43, "stretching_constant_eV_per_Å2": 5.8}], "Ga's_neighbours_in_the_pure_crystal": [{"to": "4 As", "distance_Å": 2.46, "stretching_constant_eV_per_Å2": 5.9}], "principal_stiffnesses_against_moving_that_atom_alone_eV_per_Å2": {"Pd": [4.8, 11.3, 11.3], "Ga in the pure crystal": [9.6, 9.6, 9.6]}}, "HSE06": {"mean_conductivity_at_300_K_without_free_carriers_W_per_m_K": {"pure": 46.9, "1e17 per cm³": 46.8, "1e18 per cm³": 45.8, "1e19 per cm³": 39.7, "1e20 per cm³": 22.2, "1e21 per cm³": 7.97}, "defects_per_cm3_that_lower_it_by": {"a tenth": 5.7e+18, "half": 8.6e+19}, "with_1e20_defects_per_cm3": {"fall_at_300_K_percent": 53, "added_thermal_resistivity_at_300_K_m_K_per_kW": 24, "conductivity_at_300_K_with_part_of_the_scattering_W_per_m_K": {"the change of mass alone": 41.7, "the change of the bonds alone": 22.2}, "other_conductivities_W_per_m_K": {"at 200 K": {"pure": 76.5, "with_defects": 29.2}, "at 400 K": {"pure": 33.4, "with_defects": 18.0}, "at 600 K": {"pure": 20.8, "with_defects": 13.1}, "with boundaries that limit free paths to 20 nm, at 300 K": {"pure": 7.42, "with_defects": 5.53}, "with boundaries that limit free paths to 100 nm, at 300 K": {"pure": 17.3, "with_defects": 10.2}, "with boundaries that limit free paths to 1000 nm, at 300 K": {"pure": 33.3, "with_defects": 15.5}}, "below_which_half_of_the_heat_is_carried_by_relaxation_times_at_300_K": {"frequency_THz": {"pure": 1.8}, "free_path_nm": {"pure": 220}}, "mean_scattering_rates_of_phonons_at_300_K_per_ns": {"0.5 THz": {"by_the_defects": 0.37, "by_their_mass_alone": 0.003, "by_their_bonds_alone": 0.23, "in_the_pure_crystal": 1.9}, "1 THz": {"by_the_defects": 3.5, "by_their_mass_alone": 0.064, "by_their_bonds_alone": 5.1, "in_the_pure_crystal": 4.4}, "1.5 THz": {"by_the_defects": 29, "by_their_mass_alone": 0.61, "by_their_bonds_alone": 29, "in_the_pure_crystal": 7.9}, "2 THz": {"by_the_defects": 79, "by_their_mass_alone": 6.4, "by_their_bonds_alone": 78, "in_the_pure_crystal": 27}, "3 THz": {"by_the_defects": 54, "by_their_mass_alone": 7.1, "by_their_bonds_alone": 56, "in_the_pure_crystal": 50}, "4 THz": {"by_the_defects": 15, "by_their_mass_alone": 1.3, "by_their_bonds_alone": 11, "in_the_pure_crystal": 70}}}, "lowest_resonance": {"frequency_THz": 0.69}, "the_guest's_neighbours": [{"to": "4 As", "distance_Å": 2.43, "stretching_constant_eV_per_Å2": 5.8}], "Ga's_neighbours_in_the_pure_crystal": [{"to": "4 As", "distance_Å": 2.45, "stretching_constant_eV_per_Å2": 6.1}], "principal_stiffnesses_against_moving_that_atom_alone_eV_per_Å2": {"Pd": [4.3, 11.8, 11.8], "Ga in the pure crystal": [10.0, 10.0, 10.0]}}, "PBEsol": {"no_result": "Its force constants in PBEsol, in the small supercell, leave one distortion unstable, but relaxing along that gained under 1 meV. So either its well is too flat for these force constants to resolve, or the single k-point has softened it, and no harmonic scattering rates can be given."}}, "agreement": "At 300 K, 1e20 of these defects per cm³ lower the mean conductivity by 52% in r²SCAN and 53% in HSE06. So the methods agree closely on the added resistivity, whose largest value is 1.05 times the smallest. Beside that of the Ga that it replaces, the guest's mean stiffness is 5% lower in r²SCAN and 7% lower in HSE06. In r²SCAN and HSE06 the change of the bonds alone scatters more than that of mass. The lowest resonance is at 0.99 THz in r²SCAN and 0.69 THz in HSE06.", "structure": {"host": {"cell_in_Å": {"r²SCAN": {"a": 5.672}, "HSE06": {"a": 5.667}, "PBEsol": {"a": 5.683}}, "sites_in_r²SCAN": [["Ga", "4a", 0.0, 0.0, 0.0], ["As", "4c", 0.25, 0.25, 0.25]], "starting_structure": "a measured one from the Crystallography Open Database"}, "the_guest's_place_in_r²SCAN_as_fractions_of_the_cell": [0.0, 0.0, 0.0], "nearby_atoms_in_r²SCAN_in_Å_from_the_guest_with_x_along_a_and_y_in_the_plane_of_a_and_b": [["Pd", 0.0, 0.0, 0.0], ["As", 1.27, 1.47, 1.47], ["As", -1.27, -1.47, 1.47], ["As", -1.27, 1.47, -1.47], ["As", 1.27, -1.47, -1.47], ["Ga", 2.74, 2.81, 0.03], ["Ga", -2.74, -2.81, 0.03], ["Ga", -2.74, 0.03, -2.81], ["Ga", 2.74, 0.03, 2.81], ["Ga", 2.74, -2.81, -0.03], ["Ga", 2.74, -0.03, -2.81], ["Ga", -2.74, 2.81, -0.03], ["Ga", -2.74, -0.03, 2.81], ["Ga", -0.01, 2.91, -2.91], ["Ga", -0.01, -2.91, 2.91], ["Ga", 0.01, -2.91, -2.91], ["Ga", 0.01, 2.91, 2.91]]}, "notes": {"on all the methods": ["These values are for this defect alone, spread at random, with no clusters or precipitates. The higher concentrations may be far more than the crystal can dissolve.", "A charged defect comes with free carriers or with other defects that balance its charge, and their own scattering is left out, as is any heat that carriers conduct. For a shallow dopant, the free carriers can scatter more than the dopant does.", "The charge's pull on the ions is included only within the supercell. In 16 tests in r²SCAN, carrying it on to 11 Å by Coulomb's law typically raised the added resistivity by about 10% (from −4 to +21%), so it's probably a little low here, unless other charges screen that pull. The rates at the lowest frequencies typically rose by half, and at most nearly threefold, while some others fell. In 56 more tests it moved the lowest resonance by over 10% in about a tenth, and at most by a factor of two.", "Spin–orbit coupling is left out.", "In r²SCAN, the added resistivity at 1e20 per cm³ changes by 1.2% without the finest mesh of wavevectors, by relaxation times, and by 1.2% if the second neighbours' own force constants come from the strain alone.", "The pure crystal's own force constants and scattering rates were calculated once beforehand, in 113 core-hours, which the runs below leave out.", "VASP prints its BRMIX warning once in a charged cell's first, rough run, since that starts from neutral atoms' density. That one is harmless."], "on r²SCAN": ["The guest is held so loosely that it would move by 0.20 Å (root mean square) along its softest direction at 300 K, against 0.09 Å in the pure crystal. Harmonic force constants describe that poorly, so these values are rough.", "Its highest filled level lies only 0.32 eV below the lowest empty one of that spin. The force constants are sensitive to that gap, and phonons may also scatter by exciting the electrons, which is left out.", "Left free, it lost some of the symmetry of r²SCAN's structure in the small supercell, but gained only 8 meV by that. The single k-point lacks that symmetry too and is the likely cause, so it was relaxed again with the symmetry held, and that is the structure used."], "on HSE06": ["The guest is held so loosely that it would move by 0.29 Å (root mean square) along its softest direction at 300 K, against 0.09 Å in the pure crystal. Harmonic force constants describe that poorly, so these values are rough.", "Force constants that should be equal differ from their mean by up to 0.49 eV/Å², or 4.5% of a host atom's stiffness, so they are rough.", "Left free, it lost some of the symmetry of r²SCAN's structure in the small supercell, but gained only 2 meV by that. The single k-point lacks that symmetry too and is the likely cause, so it was relaxed again with the symmetry held, and that is the structure used."]}, "run_times": ["r²SCAN relaxation in VASP, 3 runs (64 to 216 atoms): 535 to 1,432 s each on 32 vCPUs (AMD EPYC, Intel Xeon).", "r²SCAN relaxation in VASP (64 atoms): 62 s on 16 vCPUs (AMD EPYC).", "r²SCAN force constants in VASP, 3 runs (64 atoms): 299 to 2,623 s each on 16 vCPUs (AMD EPYC, Intel Xeon).", "the change in the force constants, and the supercell's stability, 8 runs: 1 to 3 s each on 4 vCPUs (AMD EPYC, Intel Xeon).", "r²SCAN force constants in VASP, 5 runs (216 atoms): 899 to 2,759 s each on 32 vCPUs (AMD EPYC, Intel Xeon).", "the T-matrix, and the Boltzmann equation in phono3py, 2 runs: 282 to 323 s each on 16 vCPUs (AMD EPYC, Intel Xeon).", "the scattering's phase shifts, for any resonances, 2 runs: 65 to 121 s each on 16 vCPUs (AMD EPYC, Intel Xeon).", "HSE06 relaxation in VASP, 2 runs (64 atoms): 537 to 830 s each on 16 vCPUs (AMD EPYC).", "HSE06 force constants in VASP, 2 runs (64 atoms): 1,552 to 1,932 s each on 16 vCPUs (AMD EPYC, Intel Xeon).", "PBEsol relaxation in VASP, 4 runs (64 atoms): 44 to 389 s each on 16 vCPUs (AMD EPYC).", "PBEsol force constants in VASP, 2 runs (64 atoms): 124 to 445 s each on 16 vCPUs (Intel Xeon)."]}